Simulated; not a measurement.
{"material": "amorphous SiO₂/largely crystalline HfO₂ with an oxide layer of 50% Ce and 50% Gd", "family": "dipole layers between amorphous silica and largely crystalline hafnia", "design": {"dopant": "Ce", "codopant": "Gd", "share": 50}, "added_cations_1e14_per_cm2": {"Ce": 3.63, "Gd": 3.63}, "method": "Learned potentials made this structure. NEP89 quenched the two films, and PET-MAD relaxed them, and then, with every mass set to 25 u, melted the middle of the stack at 5000 K, held it at 3200 K for 4.5 ps, cooled it to 1400 K in 9 ps and then to 100 K, and relaxed it. r²SCAN in VASP at 420 eV (PAW, Γ point, dipole correction) then relaxed it for up to 12 steps, towards 0.12 eV/Å. Atoms tagged 0 stayed where the potentials put them, and those tagged 2 moved as one body. A threshold shift is the vacuum step of a blank, which is the same stack with a layer of HfO₂, less this stack's. The learned potential is poor for open 4f shells, so it melted Y in place of Gd, and only the DFT relaxation tells the two apart. There Gd is trivalent, with its 4f electrons held in the core, so their levels are left out of the gap. Our DFT code has no PAW file of Eu, Gd or Yb with 4f in the core, so VASP calculated these cells. The undoped ones are our DFT code's.", "check_against_measurements": "This method missed its check: for six elements, differences between mean shifts were 0.32 V off, where 0.25 was allowed and predicting no change gives 0.44. That supports a large change's direction, and not its size. The other quantities are unchecked. No measured shift was compared for Ce. Measured with Gd alone, in other stacks: about −0.35 V from a cap of unknown dose, though +0.11 V without the gate's silicon overlayer (Caraveo-Frescas et al., Applied Physics Letters, 2012).", "limits": "There is no silicon channel, gate metal or fixed charge, and the layer was put at the interface by hand. The potentials have no explicit long-range electrostatics. PET-MAD's energies favour large dipoles more than r²SCAN's do, so it probably exaggerates differences between layers. The slab's free faces can set its gap. The melt's height is fixed by an assumed volume for each oxide, which the added thickness mostly repeats.", "note": "This is one small glass. Its step scatters from glass to glass by 0.6 to 1.2 V, depending on the layer, so only the mean of many is a prediction. A state's shares are of its weight inside VASP's PAW spheres, and another division would give other shares.", "zero_of_the_shifts": "The blank only adds HfO₂ to HfO₂, which should shift nothing, yet its vacuum step lies 0.26 ± 0.05 V from that of the stack with no layer, for an unknown cause. So the zero of these shifts is unsure by about that much, and those from the blank were mostly more negative than the measured ones.", "threshold_shift_of_all_cells_V": {"mean": -0.372, "standard_error": 0.061, "cells": 125, "mean_from_the_stack_with_no_layer": -0.116}, "r2SCAN": {"vacuum_step_hafnia_less_silica_eV": -2.63, "slab_gap_eV": 0.89, "highest_filled_state_shares": {"Si": 0.01, "O": 0.95, "Hf": 0.0, "Ce": 0.01, "Gd": 0.04}, "lowest_empty_state_shares": {"Si": 0.0, "O": 0.01, "Hf": 0.0, "Ce": 0.99, "Gd": 0.0}, "threshold_shift_V": 0.764, "largest_force_left_eV_per_angstrom": 0.837, "dopants": {"Ce": {"effective_coordination_number": 5.05, "oxygen_bond_angstrom": 2.256, "share_of_its_oxygens_on_Si": 0.6, "share_of_its_oxygens_on_Hf": 0.3}, "Gd": {"effective_coordination_number": 5.14, "oxygen_bond_angstrom": 2.279, "share_of_its_oxygens_on_Si": 0.74, "share_of_its_oxygens_on_Hf": 0.32}}, "Si_O_Si_bridges": 36, "oxygens_on_one_Si": 24, "O_O_bonds": 0}, "structure_from_the_learned_potentials": {"cell_angstrom": [10.5, 10.5, 30.0], "elements": "Si O O O O Si O Si O O O O O O O O Si O O O O Si Si O Si Si Si Si O O O O O O O O O Si O O O Si Si O O O Si O Si Si Si Si O O Si O O O O O O O Si Si O O Si Si O Si O O O O O O O Hf O O O O O O Hf Hf Hf Hf Hf Hf Hf O O Hf Hf Hf Hf Hf Hf Hf Hf Hf Hf O O O O O Hf O O O Hf O O Hf O O O O O O O O O O O O O Hf O O Hf O O O O O Hf O O O O O Ce Ce O O Gd Ce O O O Gd Gd O Ce O O O O O O O O Gd", "tags": "0000011001100101111111111000100010000001101111100111010010010100111111102211121211121211122221211111122122122111212211122212221222112222111221121111111111111111111111", "positions_angstrom": [[9.438, 1.567, 7.627], [3.667, 6.087, 7.786], [10.252, 8.343, 6.006], [7.912, 2.169, 7.779], [0.241, 3.894, 8.908], [7.912, 8.196, 12.465], [7.281, 3.794, 15.687], [0.986, 3.529, 7.534], [6.335, 0.138, 7.541], [7.293, 3.661, 10.887], [6.245, 1.694, 12.162], [3.45, 8.221, 9.309], [4.907, 9.695, 5.649], [2.003, 2.335, 10.243], [9.073, 8.654, 8.505], [8.203, 9.784, 12.908], [10.374, 5.11, 9.942], [1.334, 6.534, 13.768], [1.324, 5.508, 10.552], [3.758, 0.659, 18.605], [3.17, 8.536, 13.044], [1.785, 6.669, 15.292], [7.241, 2.944, 17.03], [4.746, 3.626, 11.154], [0.077, 2.0, 12.912], [6.342, 1.71, 7.896], [2.511, 9.424, 8.719], [1.383, 8.343, 6.21], [9.057, 9.848, 15.556], [2.467, 2.821, 7.657], [5.47, 8.047, 7.59], [5.261, 2.635, 7.08], [8.939, 3.302, 20.736], [9.355, 0.16, 6.846], [1.267, 4.969, 6.86], [10.402, 2.577, 6.771], [9.43, 6.233, 9.246], [3.481, 10.419, 6.061], [10.253, 1.352, 9.021], [1.783, 10.272, 9.858], [5.406, 6.492, 9.683], [2.72, 5.62, 6.54], [6.538, 4.838, 14.677], [9.163, 2.838, 12.828], [5.939, 1.862, 9.476], [5.235, 10.158, 13.434], [8.653, 0.173, 14.182], [7.583, 8.795, 6.261], [6.082, 9.27, 6.726], [5.988, 2.645, 10.881], [5.812, 1.12, 13.614], [9.384, 7.778, 9.83], [2.229, 6.995, 5.776], [0.22, 1.07, 11.591], [9.071, 9.065, 6.917], [2.196, 9.582, 5.491], [7.24, 1.014, 14.551], [1.453, 8.596, 7.816], [3.56, 4.339, 5.873], [8.138, 7.996, 10.861], [3.37, 10.364, 7.701], [0.239, 8.08, 10.65], [4.518, 7.212, 8.598], [3.714, 2.834, 6.56], [7.329, 4.721, 13.175], [4.596, 10.276, 16.252], [3.306, 0.35, 16.985], [8.358, 3.991, 12.08], [0.292, 3.199, 18.859], [0.944, 1.164, 10.136], [9.52, 4.778, 11.304], [3.457, 1.497, 5.63], [0.247, 9.748, 22.483], [3.751, 1.974, 22.691], [7.325, 6.365, 18.902], [5.317, 0.581, 20.629], [7.36, 3.628, 18.563], [7.25, 0.502, 24.071], [1.993, 8.677, 20.907], [7.245, 9.748, 22.484], [8.475, 1.891, 17.074], [5.54, 5.867, 20.68], [1.951, 0.662, 20.37], [5.497, 6.909, 24.502], [7.323, 4.802, 20.36], [3.749, 0.5, 24.07], [9.079, 1.975, 19.098], [7.162, 10.015, 20.402], [0.073, 9.464, 17.006], [1.998, 8.339, 22.967], [8.998, 3.092, 22.987], [8.996, 4.466, 24.456], [1.999, 1.652, 24.507], [9.166, 7.251, 19.157], [5.498, 8.339, 22.967], [0.306, 9.913, 20.37], [2.003, 2.142, 19.004], [5.383, 2.038, 19.225], [5.526, 7.34, 19.229], [3.786, 4.753, 20.36], [3.645, 9.818, 20.366], [7.247, 5.759, 24.081], [3.747, 5.759, 24.081], [8.94, 8.576, 20.709], [8.997, 6.908, 24.502], [5.496, 9.713, 24.434], [9.07, 5.807, 20.699], [1.996, 4.466, 24.456], [5.499, 3.091, 22.988], [5.473, 8.558, 20.884], [7.19, 1.036, 19.061], [0.464, 8.545, 18.85], [0.247, 5.758, 24.08], [1.989, 3.33, 20.802], [3.746, 4.499, 22.502], [0.249, 0.502, 24.07], [8.936, 7.391, 13.398], [10.072, 0.969, 14.069], [0.599, 7.54, 16.153], [0.247, 4.5, 22.5], [5.498, 4.467, 24.455], [7.248, 4.501, 22.501], [0.114, 5.941, 18.663], [0.248, 1.977, 22.692], [9.001, 9.711, 24.435], [1.997, 6.908, 24.5], [4.094, 5.933, 18.614], [3.748, 7.222, 22.685], [0.247, 7.222, 22.683], [8.998, 8.338, 22.967], [9.084, 0.559, 20.567], [3.71, 3.262, 18.95], [2.0, 3.091, 22.987], [8.999, 1.651, 24.509], [7.248, 7.222, 22.684], [7.25, 1.977, 22.692], [2.639, 1.871, 16.776], [5.62, 3.348, 20.759], [0.298, 4.691, 20.324], [5.501, 1.651, 24.509], [1.999, 9.714, 24.435], [2.07, 5.822, 20.276], [0.074, 0.584, 18.456], [3.743, 9.747, 22.482], [3.203, 3.407, 15.086], [4.818, 8.393, 14.463], [1.43, 2.87, 13.248], [5.822, 2.135, 17.159], [2.579, 3.918, 11.468], [2.203, 7.0, 18.274], [3.518, 5.901, 12.012], [6.373, 7.646, 12.702], [6.629, 9.04, 18.703], [6.816, 10.398, 16.83], [8.463, 7.485, 15.448], [2.036, 5.143, 15.942], [1.96, 7.421, 11.849], [4.95, 4.642, 14.44], [2.038, 9.853, 16.908], [4.651, 2.044, 14.301], [6.763, 6.248, 15.341], [8.883, 8.358, 17.499], [6.644, 8.763, 15.516], [3.158, 7.411, 15.789], [3.791, 8.469, 18.865], [5.597, 5.796, 11.606]]}, "structure_after_r2SCAN": {"cell_angstrom": [10.5, 10.5, 30.0], "elements": "Si O O O O Si O Si O O O O O O O O Si O O O O Si Si O Si Si Si Si O O O O O O O O O Si O O O Si Si O O O Si O Si Si Si Si O O Si O O O O O O O Si Si O O Si Si O Si O O O O O O O Hf O O O O O O Hf Hf Hf Hf Hf Hf Hf O O Hf Hf Hf Hf Hf Hf Hf Hf Hf Hf O O O O O Hf O O O Hf O O Hf O O O O O O O O O O O O O Hf O O Hf O O O O O Hf O O O O O Ce Ce O O Gd Ce O O O Gd Gd O Ce O O O O O O O O Gd", "tags": "0000011001100101111111111000100010000001101111100111010010010100111111102211121211121211122221211111122122122111212211122212221222112222111221121111111111111111111111", "positions_angstrom": [[9.438, 1.567, 7.627], [3.667, 6.087, 7.786], [10.252, 8.343, 6.006], [7.912, 2.169, 7.779], [0.241, 3.894, 8.908], [7.972, 7.823, 12.364], [6.911, 3.154, 15.694], [0.986, 3.529, 7.534], [6.335, 0.138, 7.541], [7.184, 3.163, 11.048], [5.87, 1.219, 12.149], [3.45, 8.221, 9.309], [4.907, 9.695, 5.649], [1.767, 2.402, 10.574], [9.073, 8.654, 8.505], [8.153, 9.375, 12.882], [10.255, 5.018, 9.975], [1.565, 5.338, 13.679], [1.13, 5.318, 10.825], [3.584, -0.289, 18.485], [2.649, 8.102, 13.628], [1.631, 5.676, 15.238], [6.958, 2.161, 16.946], [4.608, 3.392, 11.181], [0.007, 1.598, 13.016], [6.342, 1.71, 7.896], [2.511, 9.424, 8.719], [1.383, 8.343, 6.21], [8.918, 9.24, 15.53], [2.467, 2.821, 7.657], [5.47, 8.047, 7.59], [5.261, 2.635, 7.08], [8.756, 2.347, 20.595], [9.355, 0.16, 6.846], [1.267, 4.969, 6.86], [10.402, 2.577, 6.771], [9.43, 6.233, 9.246], [3.481, 10.419, 6.061], [10.253, 1.352, 9.021], [1.816, 10.348, 9.829], [5.459, 6.444, 9.612], [2.72, 5.62, 6.54], [6.182, 4.163, 14.624], [9.329, 2.725, 12.882], [5.824, 1.715, 9.458], [5.12, 9.438, 13.257], [8.493, -0.321, 14.228], [7.583, 8.795, 6.261], [6.082, 9.27, 6.726], [5.777, 2.298, 10.942], [5.578, 0.438, 13.547], [9.394, 7.76, 9.796], [2.229, 6.995, 5.776], [0.114, 0.804, 11.611], [9.071, 9.065, 6.917], [2.196, 9.582, 5.491], [7.0, 0.415, 14.514], [1.453, 8.596, 7.816], [3.56, 4.339, 5.873], [8.092, 7.863, 10.765], [3.37, 10.364, 7.701], [0.238, 8.038, 10.659], [4.518, 7.212, 8.598], [3.714, 2.834, 6.56], [7.245, 4.262, 13.294], [4.408, 9.391, 16.118], [3.109, -0.598, 16.888], [8.289, 3.667, 12.123], [0.112, 2.237, 18.724], [0.875, 1.136, 10.202], [9.176, 4.606, 11.16], [3.457, 1.497, 5.63], [0.068, 8.775, 22.341], [3.572, 1.002, 22.549], [7.155, 5.423, 18.802], [5.13, -0.384, 20.49], [7.064, 2.748, 18.51], [7.071, -0.471, 23.93], [1.808, 7.715, 20.772], [7.067, 8.775, 22.343], [8.234, 1.154, 16.952], [5.37, 4.923, 20.577], [1.741, -0.33, 20.183], [5.319, 5.936, 24.361], [7.149, 3.879, 20.262], [3.57, -0.472, 23.928], [8.889, 1.042, 18.959], [6.979, 9.076, 20.27], [-0.116, 8.516, 16.861], [1.819, 7.366, 22.826], [8.82, 2.12, 22.845], [8.818, 3.494, 24.314], [1.821, 0.679, 24.365], [9.0, 6.284, 18.975], [5.32, 7.366, 22.825], [0.105, 8.927, 20.226], [1.823, 1.191, 18.912], [5.188, 1.108, 19.125], [5.372, 6.38, 19.114], [3.638, 3.785, 20.228], [3.455, 8.852, 20.238], [7.069, 4.786, 23.94], [3.569, 4.786, 23.939], [8.774, 7.606, 20.552], [8.819, 5.935, 24.36], [5.318, 8.74, 24.292], [8.916, 4.858, 20.552], [1.817, 3.494, 24.314], [5.32, 2.118, 22.846], [5.321, 7.602, 20.754], [7.007, 0.124, 18.951], [0.269, 7.582, 18.687], [0.069, 4.785, 23.938], [1.799, 2.344, 20.676], [3.567, 3.526, 22.36], [0.07, -0.471, 23.928], [9.112, 6.996, 13.174], [9.82, 0.596, 14.1], [0.381, 6.627, 15.827], [0.068, 3.527, 22.359], [5.319, 3.494, 24.314], [7.07, 3.528, 22.359], [-0.08, 4.971, 18.517], [0.07, 1.004, 22.55], [8.822, 8.738, 24.293], [1.818, 5.935, 24.359], [3.985, 4.944, 18.487], [3.57, 6.25, 22.544], [0.068, 6.249, 22.542], [8.82, 7.365, 22.826], [8.904, -0.396, 20.419], [3.511, 2.306, 18.819], [1.821, 2.118, 22.845], [8.82, 0.678, 24.367], [7.069, 6.249, 22.542], [7.071, 1.004, 22.551], [2.406, 0.918, 16.712], [5.404, 2.398, 20.656], [0.119, 3.733, 20.174], [5.322, 0.678, 24.368], [1.82, 8.741, 24.294], [1.903, 4.81, 20.086], [-0.198, -0.384, 18.286], [3.565, 8.774, 22.34], [3.036, 2.551, 15.272], [4.671, 7.677, 14.388], [1.427, 2.259, 13.548], [5.573, 1.294, 17.062], [2.512, 3.83, 11.966], [2.084, 5.992, 18.102], [3.634, 5.964, 12.043], [6.532, 7.09, 12.703], [6.504, 8.09, 18.583], [6.649, 9.602, 16.771], [8.22, 6.639, 15.146], [1.727, 4.202, 16.046], [1.723, 7.164, 12.022], [4.632, 3.814, 14.259], [1.836, 8.922, 16.792], [4.373, 1.199, 14.361], [6.242, 5.614, 15.282], [8.722, 7.324, 17.25], [6.569, 8.094, 15.286], [2.943, 6.37, 15.974], [3.647, 7.5, 18.752], [5.654, 5.471, 11.394]]}, "run_times": ["melt and quench of 2 cells with the learned potential PET-MAD, 64 runs (166 atoms): 2,301 to 6,951 s each on 4 vCPUs (AMD EPYC, Intel Xeon).", "r²SCAN relaxation in VASP, 128 runs (166 atoms): 1,410 to 22,341 s each on 16 vCPUs (AMD EPYC, Intel Xeon).", "HSE06 single point in VASP, 4 runs (166 atoms): 1,555 to 2,785 s each on 16 vCPUs (AMD EPYC, Intel Xeon)."]}